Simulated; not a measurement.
{"step": "Ti(NH3)I3* → Ti(NH2)(HI)I2*", "face": "TiN(100)", "about": "Part of a network of reactions for the thermal atomic layer deposition of TiN on itself. The slab was cut from the crystal at rev-vdW-DF2's lattice (a = 4.230 Å), and is 6.4 Å thick, with its lowest 50% of atoms held and N and Ti outermost. In rev-vdW-DF2 it had the lowest surface energy of 6 endings with the film's own formula, of 6 low-index faces that aren't polar, each in its smallest cell. In rev-vdW-DF2's tests of this slab with Cl, CO and an adatom, a finer k-mesh than the energies' moved an energy of adsorption by up to 0.03 eV (1.4%), a wider cell (where the site was the same) by 0.010 eV (0.5%), and more held layers by 0.12 eV (6.2%), where the percentages are of those energies' mean size. Its low work function can bring the program's warning of density in the vacuum, but 7.5 Å more vacuum moved the energies of NH₃, NH₂ and Br by under 0.001 eV (0.1% of their binding). Vibrations are taken on a rigid slab, so by the reduced mass the stretch of a bond to one of its N, other than H's, can be a quarter or more too low.", "method": "Plane-wave PAW DFT in our DFT code. rev-vdW-DF2 made the structures and vibrations, from starts that learned potentials proposed, and r²SCAN+rVV10, optB88-vdW and RPBE are single points on those structures. optB88-vdW is close kin to rev-vdW-DF2, so their agreement shows little, and RPBE has no dispersion, so it binds large fragments too weakly. A star marks what is adsorbed. Each fragment is alone in its cell on a clean face, where a film that grows is crowded and rough. Energies are electronic, with no zero-point energy unless they say so. The slab is Ti48N48, with its lowest 48 atoms held, in a cell of 1.07 nm² by 22.5 Å, with a dipole correction. Its k-mesh is 2×2 shifted for structures and 3×3 for energies, which are extrapolated from a Gaussian smearing of 0.2 eV. Each energy had a search for lower electronic states. rev-vdW-DF2's also tested for a magnet, and the other methods have spin only where it found one. Reactants and products are each at their lowest found, and apart, from runs that aren't among those timed here.", "search": "The learned potential PET-MAD began 36 scans and 80 guesses with the bonds half made, and refined the lowest.", "known_errors": ["Against 9 binding energies of H, O and small molecules on Ru, Rh and Ir, derived from measurements, the mean absolute error was 0.33 eV (29% of the mean size) in rev-vdW-DF2, 0.49 (43%) in r²SCAN+rVV10, 0.33 (29%) in optB88-vdW and 0.29 (25%) in RPBE. In rev-vdW-DF2, all of them were too strong. RPBE's error is mostly that of NH₃ and two alkanes, which it binds too weakly or not at all. In rev-vdW-DF2, 7 differences between them of over 0.2 eV (0.61 on average) were 25% off, and 100% had the right sign. So rev-vdW-DF2 missed our pass mark (0.2 eV and 25%, with differences under 50% off and 85% right in sign). Trends between faces are barely tested. No measured case had a halogen, a precursor or a large ligand, or was on Mo or a compound.", "In all 26 whole reactions that were checked against tabulated enthalpies (of metal halides, carbonyls and RuO₄), all four methods put the way from the gaseous precursor to the film too far uphill, by a mean 1.6 to 1.9 eV a molecule (47% to 57% of the mean size). Their spread doesn't show this error, and how it's shared among the steps is unknown.", "A random 162 steps were searched again on PET-MAD alone, about three times as hard and from another seed. In rev-vdW-DF2 its top was over 0.1 eV lower (about 14% of a typical barrier) in 24, and that much higher in 11. Only 10 of the lower ones were converged saddles that lead to the products, and those were at most 0.5 eV lower.", "As a test of the program alone, VASP made r²SCAN+rVV10 single points on the same structures for 1099 steps of smaller fragments without spin. Its barriers differed from our DFT code's by a mean 0.004 eV (0.6% of their mean size), and by at most 0.03."], "outcome": "Its barrier is unknown, which doesn't show that the step is slow. The search with the potential found no path from these reactants to these products.", "reaction_energy_eV": {"rev-vdW-DF2": 1.28, "r²SCAN+rVV10": 1.42, "optB88-vdW": 1.26, "RPBE": 1.28, "range": "0.16 eV, 12% of their mean size (0.16 eV without RPBE)", "signs": "agree"}, "run_times": ["a search for a fragment's poses with the learned potential PET-MAD (104 atoms): 959 s on 16 vCPUs (Intel Xeon).", "a search for a step's saddles with the learned potential PET-MAD (104 atoms): 2,688 s on 16 vCPUs (AMD EPYC)."]}